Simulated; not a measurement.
{"series": "Films of V2B3 (space group Cmcm) with diffuse faces", "what_changes": "the face and the current's direction", "about": "These values are gathered from the members' own records, and the series may have further members that aren't given here. A pair of members is compared in the methods that have both. The methods disagree on it if two put it in opposite orders, each by more than any stated margin, and it's otherwise too close to tell if one is within that margin. Signs are counted likewise. A percentage is null where the mean size is within the margin. Agreement between methods doesn't show that they're right.", "quantities": [{"quantity": "the resistivity at 10 nm and 295 K, in µΩ cm", "methods_and_checks": ["Plane-wave PAW DFT, on perfect crystals, each at its functional's own 0 K lattice. Each film or square line is a flawless single crystal at 295 K, with the bulk's bands, and with walls that are assumed to scatter every electron diffusely. Grain boundaries, liners, surface states and confinement are left out, so the narrowest widths only show that model's limit. It's solved in the relaxation-time approximation, in which each state takes the transport time of the nearest patch of the Fermi surface in the bulk's full Boltzmann solution for scattering by phonons. A mean is over 192 evenly spread orientations, as for long grains in series. This model passed its lab check on elemental metals' films. With diffuse faces the main method differed from 16 measured rises in resistivity of thin single-crystal films, of 6 elemental metals and nearly all from one laboratory, by 39% on average (12 too low), where our limit for passing is 50%, and gave about half of the one magnet's. It differed from 12 less certain values by a factor of 1.5 on average. An earlier study of this model missed a stricter limit on more films. Lines are unchecked. No compound has a firm check. The indices count a conventional cell whose a, b and c are 3.02, 18.33 and 2.97 Å."], "members": [{"member": "(001), with the current along [100]", "r²SCAN": 19.8, "PBEsol": 18.9, "RPBE": 20.8}, {"member": "(001), with the current at right angles to [100]", "r²SCAN": 23.4, "PBEsol": 21.7, "RPBE": 24.3}, {"member": "(100), with the current along [001]", "r²SCAN": 15.2, "PBEsol": 13.3, "RPBE": 15.3}, {"member": "(100), with the current at right angles to [001]", "r²SCAN": 23.5, "PBEsol": 21.4, "RPBE": 24.3}, {"member": "(010), with the current along [001]", "r²SCAN": 13.2, "PBEsol": 11.5, "RPBE": 13.3}, {"member": "(010), with the current at right angles to [001]", "r²SCAN": 16.7, "PBEsol": 15.6, "RPBE": 17.6}, {"member": "(110), with the current along [001]", "r²SCAN": 15.2, "PBEsol": 13.3, "RPBE": 15.2}, {"member": "(110), with the current at right angles to [001]", "r²SCAN": 23.3, "PBEsol": 21.2, "RPBE": 24.1}, {"member": "(101), with the current along [10-1]", "r²SCAN": 15.1, "PBEsol": 13.8, "RPBE": 15.6}, {"member": "(101), with the current at right angles to [10-1]", "r²SCAN": 22.9, "PBEsol": 21.0, "RPBE": 23.8}, {"member": "(011), with the current along [100]", "r²SCAN": 19.8, "PBEsol": 18.9, "RPBE": 20.7}, {"member": "(011), with the current at right angles to [100]", "r²SCAN": 23.2, "PBEsol": 21.5, "RPBE": 24.1}, {"member": "(111), with the current along [10-1]", "r²SCAN": 15.1, "PBEsol": 13.8, "RPBE": 15.6}, {"member": "(111), with the current at right angles to [10-1]", "r²SCAN": 22.8, "PBEsol": 21.0, "RPBE": 23.7}], "agreement": {"margin": 0.2, "all methods": {"on_each_member's_sign": {"agree": 14, "disagree": 0}, "on_each_pair's_order": {"agree": 75, "disagree": 0, "too_close_to_tell": 16}}, "PBEsol against r²SCAN": {"on_each_member's_sign": {"agree": 14, "disagree": 0}, "on_each_pair's_order": {"agree": 75, "disagree": 0, "too_close_to_tell": 16}, "mean_difference": -1.59, "mean_absolute_difference_as_percent_of_the_mean_size": 8.3, "mean_absolute_difference_in_changes_between_members_as_percent_of_their_mean_size": 10.6}, "RPBE against r²SCAN": {"on_each_member's_sign": {"agree": 14, "disagree": 0}, "on_each_pair's_order": {"agree": 77, "disagree": 0, "too_close_to_tell": 14}, "mean_difference": 0.657, "mean_absolute_difference_as_percent_of_the_mean_size": 3.4, "mean_absolute_difference_in_changes_between_members_as_percent_of_their_mean_size": 8.3}}}]}